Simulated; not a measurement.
{"what": "Modifying a surface, as before an etch: added Cl, on bare NbN(100)", "coverage": "4 Cl atoms in the cell, which is 5.2 per nm², or 1/2 for each (1×1) cell of the unreconstructed face", "series": "The coverage changes, through 1, 2, 4, 6, 8, 12 and 16 in the cell.", "method": "Plane-wave PAW DFT in our DFT code, with a smooth cutoff centred on 570 eV, a shifted 4×4 mesh, a dipole correction, and Gaussian smearing of 0.2 eV, extrapolated to zero. Slabs and gases were relaxed in r²SCAN+rVV10. RPBE and rev-vdW-DF2 are single points on the r²SCAN+rVV10 structures and lattice, and of those only rev-vdW-DF2 has dispersion. The cell keeps the untreated lattice, so a modified layer can be strained. Energies have no zero-point, thermal or spin–orbit terms, and none is a barrier. Each slab's energy had a search for lower electronic states, spin-polarised ones included. Each gas is the lowest of a few shapes, in each functional's own lowest spin, which needn't be the measured ground state.", "starting_surface": "Nb₃₂N₃₂, over 77.5 Å². The slab was cut from the bulk crystal, with 4 atomic layers. The lowest 2 are held at the bulk's places.", "search": "Basin hopping with short anneals, on the learned potentials PET-MAD-XS and PET-MAD-S (1.6), which have no spin, tried 7,151 structures, with the added atoms on the surface, in its bonds and beneath it. The lowest structures on like materials and with other added elements were also tried here, first on a learned potential. The surface's own atoms could move, but none was added or lost. A structure didn't count if a molecule had come off, if two like added atoms had bonded, if one lay among the held atoms, or if it stood over 6 Å above the starting top. DFT calculated 16 of them and relaxed 3, with PET-MAD-S choosing the optimiser's steps. DFT ranked them without spin, apart from the few that had a search for lower states, and then tried 1 of the others again with spin. The lowest in this cell needn't be the real surface's form, nor one that it can reach.", "known_errors": "This surface's values haven't been checked against measurements. On elemental metals, r²SCAN+rVV10 overbound 14 measured adatoms by a mean 12% of their bonds (0.41 eV), and RPBE erred by 5%. Against nine measured enthalpies of reactions among main-group gases, the bare electronic energies were off by a mean 2% (0.16 eV) in r²SCAN+rVV10, 8% in RPBE, 5% in rev-vdW-DF2 and 2% in HSE06. Against four of tungsten's fluorides, which also lack spin–orbit coupling, r²SCAN+rVV10 overbound by a mean 7% (0.9 eV). Removal energies haven't been checked against measurements, and aren't etch rates. They can jump by several eV between coverages, with how well the hole heals. Of about 1,600 whose remaining atoms another calculation also reached, a fifth were over 10% lower with the rest in its lowest known form. RPBE's removal energies can be far below the others'. In one test each on Si, TiN and HfO₂, relaxing the slabs in RPBE at its own volume raised them by 1, 5 and 19% (up to 0.65 eV), which closed under a fifth of that difference. A second search, twice as hard and from another seed, ended over 0.05 eV a cell above or below the first in 3 of 78 plain overlayers, and in 33 of 76 rebuilt layers. Those 33 differed by a median 3% of the mean reaction energy (0.04 eV), and four by over 10%. On the same structures and one k-point, VASP differed from our DFT code by a mean 0.7% in both 173 reaction energies (0.01 eV) and 100 removal energies (0.03 eV).", "lowest_structure_in_r²SCAN+rVV10": "The added atoms lie on the surface, and break none of its back bonds.", "reaction_energies_eV (negative is downhill)": [{"reaction": "1/2 Cl₂(g) → Cl(surface)", "mean_from_the_starting_surface": {"r²SCAN+rVV10": -2.64, "RPBE": -2.0, "rev-vdW-DF2": -2.37}, "methods_on_its_sign": "they agree", "mean_from_2_to_4_in_the_cell": {"r²SCAN+rVV10": -2.54, "RPBE": -1.85, "rev-vdW-DF2": -2.27}}, {"reaction": "Cl(g) → Cl(surface)", "mean_from_the_starting_surface": {"r²SCAN+rVV10": -3.95, "RPBE": -3.29, "rev-vdW-DF2": -3.78}, "methods_on_its_sign": "they agree"}, {"reaction": "HCl(g) → Cl(surface) + 1/2 H₂(g)", "mean_from_the_starting_surface": {"r²SCAN+rVV10": -1.68, "RPBE": -1.09, "rev-vdW-DF2": -1.5}, "methods_on_its_sign": "they agree"}], "taking_off_an_atom": {"about": "The energy to take one atom of the surface into the gas, alone or with ligands from within 5 Å. PET-MAD-S ranked up to 12 unlike atoms that have enough within that reach, mostly with only their own and the nearest others, and DFT relaxed what the easiest of those left behind. That had no further search, so each value is an upper bound on its reaction's energy in this cell. A lone atom was taken from a modified site. Bonds and moves are net changes, since a like atom can drop into the hole. Only these products were tried.", "from_this_surface": [{"leaves_as": "NbCl(g)", "its_unpaired_electrons_in_r²SCAN+rVV10": 4, "energy_eV": {"r²SCAN+rVV10": 7.74, "RPBE": 6.45, "rev-vdW-DF2": 8.25}, "methods_on_the_sign": "they agree", "bonds_cut": {"Nb–N": 5}, "its_ligands": "It had 1 of its 1 ligand already.", "atoms_tried": 2, "largest_move_of_the_rest_Å": 0.27}], "from_the_starting_surface": [{"leaves_as": "Nb(g)", "its_unpaired_electrons_in_r²SCAN+rVV10": 5, "energy_eV": {"r²SCAN+rVV10": 8.64, "RPBE": 7.92, "rev-vdW-DF2": 9.38}, "methods_on_the_sign": "they agree", "bonds_cut": {"Nb–N": 5}, "atoms_tried": 1, "largest_move_of_the_rest_Å": 0.2}]}, "the_modified_layer": {"about": "All in r²SCAN+rVV10, as means over each group. For the surface's own atoms, two numbers are the values before and after the modification. Bonds are judged by distance. A back bond joins two of the starting surface's atoms, other than H and terminal groups, and counts as broken once it's 25% longer or another atom has gone into it. ICOHP (more negative for a stronger covalent bond, and not a bond energy) and the bond order ICOBI come from our DFT code's own, still provisional projection, and compare only between bonds of the same elements. Bader's charges are left out where their basins are in doubt. Löwdin's depend on the projection, and show only trends.", "added_atoms": [{"atoms": "4 Cl, bonded to 1 Nb", "height_over_those_Å": 2.34, "Bader_charge_e": -0.58, "Löwdin_charge_e": -0.31, "Cl–Nb": {"length_Å": 2.356, "ICOHP_eV": -4.83, "ICOBI": 0.82}}], "lowest_and_highest_added_atom_over_the_starting_top_Å": [2.24, 2.25], "mean_distance_to_the_nearest_like_added_atom_Å": {"Cl": 4.21}, "the_surface's_atoms": [{"atoms": "4 Nb, bonded to 1 Cl of the added atoms", "rise_Å": 0.21, "Bader_charge_e": [1.81, 2.09], "change_of_Löwdin_charge_e": 0.1, "back_bonds_an_atom": {"before": 5.0, "kept": 5.0}, "kept_back_bonds": {"to": "N", "length_Å": [2.19, 2.21], "ICOHP_eV": [-3.76, -3.53], "ICOBI": [0.57, 0.511]}}], "broken_back_bonds_in_the_cell": 0}, "levels_eV": {"work_function_before_and_after": {"r²SCAN+rVV10": [3.18, 6.05], "RPBE": [3.0, 5.83], "rev-vdW-DF2": [3.56, 6.12]}, "its_change": {"r²SCAN+rVV10": 2.87, "RPBE": 2.83, "rev-vdW-DF2": 2.56}}, "other_structures": {"others_that_r²SCAN+rVV10_relaxed_to_within_0.01_to_0.2_eV_a_cell": 0, "some_with_other_sites_or_bonds (which needn't be the next lowest)": [{"r²SCAN+rVV10_energy_above_this_one_eV_a_cell": 0.81, "added_atoms": "3 Cl bonded to 2 Nb; 1 Cl bonded to 1 Nb. Broken bonds of the surface's own: 1."}]}, "structure": {"about": "Relaxed in r²SCAN+rVV10, in Cartesian Å, and without its 32 deepest atoms.", "cell": [[8.805, 0.0, 0.0], [0.0, 8.805, 0.0], [0.0, 0.0, 26.0]], "added": ["Cl 2.32 6.52 11.00", "Cl 6.52 6.72 11.00", "Cl 2.12 2.31 11.00", "Cl 6.72 2.12 11.00"], "others": ["N 0.02 6.57 8.73", "N 4.42 2.17 8.72", "N 6.57 4.42 8.72", "N 2.17 0.02 8.72", "Nb 2.13 6.71 8.66", "Nb 6.71 6.53 8.66", "Nb 6.53 2.30 8.66", "Nb 2.30 2.13 8.66", "N 2.19 4.40 8.54", "N 6.60 8.80 8.54", "N 4.40 6.60 8.54", "N 8.80 2.19 8.54", "Nb 8.76 4.37 8.45", "Nb 8.77 8.76 8.45", "Nb 4.37 4.36 8.45", "Nb 4.36 8.77 8.45", "Nb 8.74 6.76 6.50", "Nb 6.76 4.34 6.50", "Nb 2.36 8.74 6.50", "Nb 4.34 2.36 6.50", "N 2.14 6.53 6.44", "N 6.54 2.13 6.44", "N 6.53 6.54 6.44", "N 2.13 2.14 6.44", "Nb 2.37 4.31 6.42", "Nb 4.31 6.77 6.42", "Nb 8.72 2.36 6.42", "Nb 6.77 8.72 6.42", "N 0.16 0.16 6.38", "N 0.16 4.56 6.38", "N 4.56 4.56 6.38", "N 4.56 0.16 6.38"]}, "run_times": ["r²SCAN+rVV10 relaxation of the starting surface in our DFT code, with other functionals' single points (64 atoms): 2,398 s on 16 vCPUs (Intel Xeon).", "r²SCAN+rVV10 relaxations of a gas in our DFT code, with other functionals' single points, 6 runs (1 to 2 atoms): 29 to 2,708 s each on 8 vCPUs (AMD EPYC, AMD EPYC 9755).", "relaxations with the treatment undone, on the learned potential PET-MAD-S (1.6): 19 s on 32 vCPUs (Intel Xeon 6975P-C).", "r²SCAN+rVV10 relaxations of the surfaces that products leave behind, in our DFT code, with other functionals' single points, 3 runs (63 to 66 atoms): 1,122 to 1,706 s each on 32 vCPUs (AMD EPYC 9755, Intel Xeon 6975P-C).", "basin hopping on the learned potentials PET-MAD-XS and PET-MAD-S (1.6), 2 runs (68 atoms): 518 to 531 s each on 16 vCPUs (Intel Xeon).", "r²SCAN+rVV10 relaxations of a coverage's candidates in our DFT code, with other functionals' single points, 2 runs (68 atoms): 987 to 4,366 s each on 32 vCPUs (AMD EPYC 9755).", "relaxations with a learned potential, and not DFT, 2 runs (68 atoms): 1 s each on one shared H100."]}